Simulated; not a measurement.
{"formula": "ZrSe3", "space_group": "P2_1/m", "property": "relaxed structure and ground state", "method": {"name": "r²SCAN", "program": "VASP 6.6.1", "in_general": "The crystal is relaxed with density functional theory in VASP, a plane-wave PAW code, using r²SCAN, a meta-GGA functional, with spin. DFT starts from a learned potential's guess (PET-MAD or PET-OMat) where that lies near the starting structure, and from the starting structure too where the guess goes far. A few collinear magnetic orders are tried wherever a moment survives, and the relaxation keeps the starting symmetry unless such an order lowers it. All this is at 0 K, for perfectly ordered crystals, without zero-point energy, spin–orbit coupling, a Hubbard U or long-range dispersion forces. VASP gives the energies, forces and stresses, and our own optimiser moves the atoms and the cell, with the stress corrected for the finite cutoff."}, "structure": {"cell": {"a": 5.483, "b": 3.779, "c": 9.744, "beta": 97.67}, "sites": [["Zr", "2e", 0.2137, 0.25, 0.3474], ["Se", "2e", 0.0412, 0.25, 0.8207], ["Se", "2e", 0.6144, 0.25, 0.8227], ["Se", "2e", 0.7373, 0.25, 0.4473]], "relaxed_in": "r²SCAN", "starting_structure": "a measured one from the Crystallography Open Database", "before_relaxation": {"space_group": "P2_1/m", "cell": {"a": 5.41, "b": 3.77, "c": 9.45, "beta": 97.5}, "sites": [["Zr", "2e", 0.215, 0.25, 0.343], ["Se", "2e", 0.045, 0.25, 0.825], ["Se", "2e", 0.612, 0.25, 0.831], ["Se", "2e", 0.736, 0.25, 0.447]]}}, "values": {"volume_Å3_per_atom": 25.01, "density_g_per_cm3": 5.45, "formation_energy_eV_per_atom": -1.235, "cohesive_energy_eV_per_atom": 4.55, "band_gap_eV": 0.82, "least_direct_gap_eV": 1.04, "magnetic_order": "none"}, "measured": ["Measured at an unlisted temperature: a = 5.410 Å, b = 3.770 Å, c = 9.450 Å and β = 97.50° (Naturwissenschaften 45, 416, 1958; COD 1538873). The relaxed volume is 4.7% larger. In the measured cell, the relaxed fractional coordinates put every atom within 0.09 Å of its measured place."], "notes_on_the_results": {"notes": ["Relaxed ZrSe₃: space group P2_1/m, 8 atoms in the primitive cell, 25.01 Å³ per atom, 5.45 g/cm³", "Neighbours: Zr has 8 Se (2 at 2.74, 4 at 2.76 and 2 at 2.91 Å). Se1 has 1 Se at 2.34 Å and 2 Zr at 2.76 Å. Se2 has 1 Se at 2.34 Å and 2 Zr at 2.76 Å. Se3 has 4 Zr (2 at 2.74 and 2 at 2.91 Å). The shortest Zr–Zr distance is 3.78 Å.", "The strongest bonds, judged by their lengths, form layers, and the shortest contact between those is Se–Se at 4.05 Å.", "Formation energy: −1.235 eV per atom, from ω-Zr (space group P6/mmm, lower in r²SCAN than its usual form) and trigonal Se (space group P3_121).", "Magnetism: no moments survive from a start with parallel spins.", "Band gap (r²SCAN): 0.82 eV, indirect, from a point near k = (0.14, 0, 0) to the zone-boundary point k = (0.5, 0, 0). The least direct gap is 1.04 eV, at the zone-boundary point k = (0, 0, 0.5). Here k is in the reciprocal axes of the conventional cell."]}, "run_times": {"this_calculation": ["VASP, r²SCAN single point, 2 runs (8 atoms): 97 s (24 k-points, spin-polarised, light settings) and 2.1 min (128 k-points) on 4 vCPUs (AMD EPYC).", "The learned potential PET-OMat, finite-difference Hessian to precondition DFT's relaxation, 2 runs (8 atoms): 13 s each on 4 vCPUs (AMD EPYC).", "VASP, r²SCAN relaxation, 2 runs (8 atoms): 2.4 min (48 k-points, 4 steps) and 2.9 min (120 k-points, 3 steps) on 16 vCPUs (AMD EPYC).", "VASP, r²SCAN single point with band energies (8 atoms, 120 k-points, bands at 283 k-points): 4.2 min on 16 vCPUs (AMD EPYC).", "Together these used 2.8 vCPU-hours."]}}